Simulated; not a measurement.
{"formula": "Bi2IrSe4Cl", "space_group": "C2/m", "property": "effective masses", "method": {"name": "r²SCAN+rVV10 without spin–orbit coupling or phonons, as the bare bands' conductivity masses, averaged over each edge's carriers at 300 K", "program": "The DFT code and BoltzTraP2 26.3.1"}, "notes": ["A carrier's mass is the harmonic mean over directions.", "The distance to the next band is the least at one k-point, among the states within 0.1 eV of the edge.", "Spin–orbit coupling on its heavy atoms can change the masses markedly.", "Coordinates of k are in the reciprocal axes of the conventional cell.", "The remaining notes are on the crystal's structure and ground state.", "Without spin–orbit coupling, the gap in r²SCAN+rVV10 of a compound of Pb, Bi or Po can be far wider than the real one, as it is in PbTe and Bi₂Te₃."], "caution": "Some of these results are doubtful; see the notes after them.", "values": {"electron_mass_mₑ": 0.3, "electron_masses_by_direction_mₑ": {"at 6° from the normal to the ab plane": 0.19, "along b": 0.41, "at 6° from a": 0.43}, "electron_mass_within_layers_mₑ": 0.31, "electron_density_of_states_mass_mₑ": 0.31, "effective_density_of_conduction_states_at_300_K_per_cm3": 4.3e+18, "conduction_bottom_at": "Γ", "distance_to_the_next_conduction_band_eV": 0.94, "hole_mass_mₑ": 0.83, "hole_masses_by_direction_mₑ": {"at 18° from the normal to the bc plane": 0.58, "along b": 0.6, "at 18° from c": 5.2}, "hole_mass_within_layers_mₑ": 0.59, "hole_density_of_states_mass_mₑ": 2.2, "effective_density_of_valence_states_at_300_K_per_cm3": 8e+19, "valence_top_at": "near k = (0.93, 0, −0.3)", "distance_to_the_next_valence_band_eV": 0.27}, "structure": {"cell": {"a": 12.243, "b": 3.929, "c": 8.735, "beta": 114.74}, "sites": [["Bi", "4i", 0.195, 0, 0.7188], ["Ir", "2a", 0, 0, 0], ["Se", "4i", 0.1515, 0, 0.3026], ["Se", "4i", 0.3853, 0, 0.0441], ["Cl", "2d", 0, 0.5, 0.5]], "relaxed_in": "r²SCAN+rVV10", "starting_structure": "a calculated one, made by putting other elements into a structure from the Materials Project or the Crystallography Open Database and relaxing it with the learned potential PET-OMat"}, "ground_state": {"method": "r²SCAN+rVV10", "program": "dft", "energy_above_hull_meV_per_atom": 37, "magnetic_order": "none"}, "notes_on_the_results": {"notes": ["HSE06 puts the valence top near k = (0.33, 0, −0.5), so the holes' masses may differ from these.", "The gap of these bands, 0.59 eV, is well under HSE06's with spin–orbit coupling, 1.07, so a light band's mass is probably too light.", "The remaining notes are on the crystal's structure and ground state.", "The crystal's relaxation moved far from the starting structure."], "on_the_method": {"known_error": "These bands' gap is far from HSE06's, which our tests don't cover, and a light band's mass can then be off by a factor of two or more."}}, "run_times": {"this_property": ["r²SCAN+rVV10 single point with band energies, 5 runs (8 atoms, 120 k-points): from 10 s (bands at 85 k-points) to 17 s (bands at 301 k-points) on 16 vCPUs (Intel Xeon), summing to 72 s.", "r²SCAN+rVV10 single point with band energies (8 atoms, 120 k-points, bands at 1 k-point): 13 s on 4 vCPUs (Intel Xeon).", "BoltzTraP2, band interpolation and Boltzmann transport (8 atoms, 4 bands, 606 irreducible k-points): 8 s on 4 vCPUs (AMD EPYC).", "Together these used 21 vCPU-minutes."]}}